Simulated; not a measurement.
{"formula": "C13H13FO4S", "space_group": "P-1", "property": "spin–orbit splittings at the band edges", "method": {"name": "r²SCAN with spin–orbit coupling", "program": "dft", "known_error": "In our tests on 11 semiconductors with no atom heavier than tellurium, r²SCAN's split-off energies were typically 5% under the measured ones (in Carrier and Wei, arXiv:cond-mat/0403409), while its gaps are usually too narrow, and its spin splittings have had only one test against measurement (Sakano et al., arXiv:1205.3005)."}, "notes": ["The bands, and so the gap, were made self-consistent with spin–orbit coupling, with no atom moved.", "The crystal has an inversion, which with time reversal keeps every level twofold, so no band's spins are split.", "Coordinates of k are in the reciprocal axes of the conventional cell.", "The remaining notes are on the crystal's structure and ground state.", "In a crystal of molecules, the gap in r²SCAN+rVV10 was typically 35 to 45% narrower than by G₀W₀ in our tests."], "structure": {"cell": {"a": 7.678, "b": 8.893, "c": 10.402, "alpha": 73.21, "beta": 78.62, "gamma": 66.27}, "sites": [["C", "2i", -0.003, 0.3764, 0.2874], ["C", "2i", 0.0223, 0.2315, 0.9551], ["C", "2i", 0.0242, 0.2113, 0.5221], ["C", "2i", 0.0545, 0.7315, 0.6009], ["C", "2i", 0.1359, 0.4321, 0.3035], ["C", "2i", 0.1619, 0.2671, 0.5381], ["C", "2i", 0.2126, 0.377, 0.4278], ["C", "2i", 0.2307, 0.5419, 0.2202], ["C", "2i", 0.3528, 0.546, 0.297], ["C", "2i", 0.3984, 0.8237, 0.2233], ["C", "2i", 0.4124, 0.874, 0.7603], ["C", "2i", 0.4668, 0.0746, 0.1764], ["C", "2i", 0.4887, 0.6333, 0.2669], ["H", "2i", 0.0247, 0.8738, 0.3959], ["H", "2i", 0.0467, 0.1608, 0.0589], ["H", "2i", 0.0508, 0.1451, 0.891], ["H", "2i", 0.0678, 0.5866, 0.8061], ["H", "2i", 0.1091, 0.3095, 0.9204], ["H", "2i", 0.2255, 0.2273, 0.6321], ["H", "2i", 0.2602, 0.9359, 0.788], ["H", "2i", 0.3151, 0.1314, 0.2068], ["H", "2i", 0.4377, 0.9048, 0.6506], ["H", "2i", 0.4082, 0.4076, 0.8178], ["H", "2i", 0.4884, 0.1062, 0.0663], ["H", "2i", 0.4306, 0.4024, 0.6467], ["H", "2i", 0.4478, 0.7381, 0.795], ["O", "2i", 0.2373, 0.9038, 0.1909], ["O", "2i", 0.2521, 0.4987, 0.9785], ["O", "2i", 0.3436, 0.4476, 0.4237], ["O", "2i", 0.4741, 0.1086, 0.7789], ["S", "2i", 0.2267, 0.6352, 0.0468], ["F", "2i", 0.1924, 0.7849, 0.6107]], "relaxed_in": "r²SCAN+rVV10", "starting_structure": "a measured one from the Crystallography Open Database"}, "values": {"r²SCAN_gap_without_the_coupling_eV": 3.54, "r²SCAN_gap_with_the_coupling_eV": 3.54, "valence_top_at": "zone-boundary point k = (0.5, 0.5, 0)", "conduction_bottom_at": "zone-boundary point k = (0, 0.5, 0.5)", "valence_spin_splitting_meV": 0, "valence_spin_splitting_coefficient_α_eV_Å": 0, "conduction_spin_splitting_meV": 0, "conduction_spin_splitting_coefficient_α_eV_Å": 0}, "ground_state": {"method": "r²SCAN+rVV10", "program": "dft", "energy_above_hull_meV_per_atom": 243, "magnetic_order": "none"}, "notes_on_the_results": {"notes": ["Without the coupling, neither edge is a threefold level that lies clear of the other bands, so no split-off energy is given.", "The remaining notes are on the crystal's structure and ground state.", "Its volume ends 6% smaller than in the measured structure from which it began. The calculation leaves out thermal and zero-point expansion."]}, "run_times": {"this_property": ["r²SCAN single point, 2 runs (64 atoms): 5 s (18 k-points) and 36 s (75 k-points) on 16 vCPUs.", "r²SCAN single point with band energies, 3 runs (64 atoms, 18 k-points): from 6 s (bands at 15 k-points) to 34 s (bands at 67 k-points) on 16 vCPUs, summing to 58 s.", "r²SCAN+SOC single point with band energies (64 atoms, 18 k-points, with a search for the band edges over many further k-points): 34 s on 16 vCPUs (Intel Xeon).", "Together these used 35 vCPU-minutes."]}}